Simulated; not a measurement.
{"formula": "CuAuIn2Se4", "space_group": "I-42m", "property": "Seebeck coefficient against doping and temperature", "of": {"carriers": "holes"}, "method": {"name": "Boltzmann equation at a constant relaxation time, on HSE06's bands with spin–orbit coupling, as our own script fitted them to its levels and r²SCAN's", "program": "The DFT code and BoltzTraP2 26.3.1", "known_error": "In our tests on five undoped semimetals at 300 K, it had the wrong sign in two, and missed the measured coefficients by 8 to 79 μV/K, while it gave another, Fe₂VAl, a false gap of about 1 eV. In later tests with the DFT code on ScAs and WSi₂, whose bands overlap by over 1 eV, it had the right signs, and missed their small coefficients by up to 7 μV/K. In our tests on 16 doped crystals with gaps under 1 eV in r²SCAN, it missed 66 measured coefficients by 20 μV/K in the median, and nine in ten by under 70."}, "notes": ["BoltzTraP2 interpolated the bands from 166 k-points that symmetry leaves distinct, and misses further points near the edges by about 3 meV.", "The undoped values hang on the gap, and the coefficient above all on the assumption that electrons and holes have the same relaxation time. At 300 K they hold only for a perfect crystal, since a real one's defects can outnumber so few carriers.", "Each mass is that of one parabolic band with as many holes and the same conductivity or Seebeck coefficient. Those are of the holes alone, and count the undoped crystal's own among them.", "The values without an axis are for grains of all orientations side by side.", "While one sign of carrier conducts, the coefficient depends on how the relaxation time changes with energy, and not on its length. The second set of values has scattering in proportion to the density of states, which in doped crystals missed measurements by more, nearly always falling short, and sometimes had the wrong sign.", "Doping only moves the Fermi level in the static crystal's bands, which is crude at 10²¹ per cm³. Phonon drag and polarons are left out, and whether the crystal can be so doped or so heated isn't calculated.", "The remaining notes are on the crystal's structure and ground state.", "r²SCAN+rVV10 puts Cu's and Ag's filled d levels too high, so such a compound's gap is typically 0.6 to 1.1 eV too narrow, and can close."], "caution": "Some of these results are doubtful; see the notes after them.", "values": {"net_doping_per_cm3": [1e+18, 1e+19, 1e+20, 1e+21], "seebeck_coefficient_microvolt_per_K": {"300 K": [468, 297, 145, 45], "600 K": [-67, 345, 234, 89], "900 K": [-75, 114, 282, 127]}, "seebeck_coefficient_with_scattering_by_density_of_states_microvolt_per_K": {"300 K": [-128, 194, 74, 18], "600 K": [-185, -270, 88, 40], "900 K": [-99, -155, -139, 54]}, "seebeck_coefficient_by_axis_microvolt_per_K": {"a": {"300 K": [470, 298, 146, 45], "600 K": [-58, 350, 236, 91], "900 K": [-68, 127, 286, 130]}, "c": {"300 K": [463, 295, 143, 45], "600 K": [-84, 333, 230, 86], "900 K": [-87, 87, 275, 119]}}, "conductivity_over_relaxation_time_1e18_per_ohm_m_s": {"300 K": [0.046, 0.45, 4.3, 42], "600 K": [0.31, 0.48, 4.3, 40], "900 K": [1.2, 0.96, 4.2, 38]}, "conductivity_over_relaxation_time_by_axis_1e18_per_ohm_m_s": {"a": {"300 K": [0.047, 0.45, 4.4, 44], "600 K": [0.3, 0.49, 4.5, 42], "900 K": [1.1, 0.96, 4.4, 40]}, "c": {"300 K": [0.045, 0.43, 4.2, 38], "600 K": [0.32, 0.46, 4.0, 36], "900 K": [1.2, 0.95, 3.9, 33]}}, "undoped_seebeck_coefficient_microvolt_per_K": {"300 K": -293, "600 K": -134, "900 K": -89}, "undoped_seebeck_coefficient_with_scattering_by_density_of_states_microvolt_per_K": {"300 K": -352, "600 K": -149, "900 K": -91}, "undoped_seebeck_coefficient_by_axis_microvolt_per_K": {"a": {"300 K": -288, "600 K": -130, "900 K": -84}, "c": {"300 K": -303, "600 K": -143, "900 K": -99}}, "undoped_conductivity_over_relaxation_time_1e18_per_ohm_m_s": {"300 K": 0.022, "600 K": 0.41, "900 K": 1.2}, "undoped_conductivity_over_relaxation_time_by_axis_1e18_per_ohm_m_s": {"a": {"300 K": 0.022, "600 K": 0.4, "900 K": 1.2}, "c": {"300 K": 0.023, "600 K": 0.43, "900 K": 1.3}}, "undoped_carriers_of_each_sign_per_cm3": {"300 K": 3.9e+16, "600 K": 8.9e+17, "900 K": 3.6e+18}, "fermi_level_below_the_valence_band_top_eV": {"300 K": [-0.07, -0.01, 0.08, 0.28], "600 K": [-0.19, -0.09, 0.04, 0.26], "900 K": [-0.28, -0.2, -0.02, 0.24]}, "conductivity_mass_in_electron_masses": {"300 K": [0.63, 0.63, 0.65, 0.68], "600 K": [0.65, 0.65, 0.65, 0.7], "900 K": [0.68, 0.68, 0.68, 0.75]}, "seebeck_mass_in_electron_masses": {"300 K": [0.97, 1.0, 1.2, 1.5], "600 K": [1.3, 1.3, 1.4, 1.6], "900 K": [1.5, 1.5, 1.5, 1.6]}, "highest_power_factor_over_relaxation_time_1e10_W_per_m_K2_s": {"300 K": 12, "600 K": 34, "900 K": 61}, "doping_at_that_power_factor_per_cm3": {"300 K": 3e+20, "600 K": 5e+20, "900 K": 9e+20}, "seebeck_coefficient_at_that_power_factor_microvolt_per_K": {"300 K": 91, "600 K": 126, "900 K": 134}, "with_a_coefficient_of_at_least_100_microvolt_per_K": {"highest_power_factor_over_relaxation_time_1e10_W_per_m_K2_s": {"300 K": 12}, "doping_at_that_power_factor_per_cm3": {"300 K": 3e+20}, "seebeck_coefficient_at_that_power_factor_microvolt_per_K": {"300 K": 100}}, "gap_of_these_bands_eV": 0.22}, "structure": {"cell": {"a": 5.918, "c": 11.695}, "sites": [["Cu", "2a", 0, 0, 0], ["Au", "2b", 0, 0, 0.5], ["In", "4d", 0, 0.5, 0.25], ["Se", "8i", 0.2353, 0.2353, 0.1159]], "relaxed_in": "r²SCAN+rVV10", "starting_structure": "a calculated one from the Alexandria database"}, "ground_state": {"method": "r²SCAN+rVV10", "program": "dft", "energy_above_hull_meV_per_atom": 55, "magnetic_order": "none"}, "notes_on_the_results": {"notes": ["The bands are r²SCAN's, corrected by a fit to HSE06's own levels at 62 k-points. Near the edges the fit misses a point that is left out of it by about 23 meV, on average.", "The bands have a gap of 0.22 eV, against a gap of 0.01 eV in r²SCAN with spin–orbit coupling. HSE06 was made self-consistent on a thin k-mesh, which can widen a narrow gap by about 0.05 eV.", "Within 0.3 eV of their top, the valence bands have maxima at a point near k = (0, 0, 0.06) (2 valleys, in one spin–orbit branch), at a point near k = (0, 0, 0.08) (one valley, in one spin–orbit branch) and at a point near k = (0, 0, 0.06) (one valley, 0.09 eV lower). Here k is in the reciprocal axes of the conventional cell. Near the valence band's top the fit misses one of HSE06's own levels by 90 meV, so a valley there may be only the fit's, and the holes' masses and coefficients may be well off. Valleys with a barrier of under 15 meV between them count as one. Where the coupling parts the spins, a valley that is named for a point may lie beside it.", "If the real crystal has a gap, even HSE06 may leave it too narrow or closed, since the structure was relaxed without one, which can move the bonds that set it.", "The undoped crystal's own electrons and holes change the coefficient by 10 μV/K or more up to 10¹⁸ per cm³ at 300 K, up to 10¹⁹ at 600 K and up to 10²⁰ at 900 K, and the second set's often at heavier doping and lower temperature too. Those values, of which some even have their sign reversed, hang on the gap, and on giving electrons and holes the same relaxation time.", "The highest power factor is sought among the dopings of 10¹⁷ to 10²¹ per cm³ that give the coefficient the carriers' own sign, and leave the Fermi level within 0.5 eV of the gap. At 300 K its coefficient is under 100 μV/K in size, so the carriers' own conduction of heat would leave a poor thermoelectric."]}, "run_times": {"this_property": ["r²SCAN single point, 2 runs (8 atoms): 14 s (75 k-points) and 29 s (432 k-points) on 4 vCPUs (Intel Xeon).", "r²SCAN single point with band energies, 2 runs (8 atoms, 245 k-points): 24 s (bands at 3 k-points) and 51 s (bands at 105 k-points) on 4 vCPUs (Intel Xeon).", "r²SCAN single point with band energies (8 atoms, 245 k-points, bands at 336 k-points): 27 s on 16 vCPUs (Intel Xeon).", "r²SCAN+SOC single point with band energies, 6 runs (8 atoms, 245 k-points): from 25 s (bands at 19 k-points) to 53 s (bands at 84 k-points) on 16 vCPUs (Intel Xeon), summing to 3.3 min.", "Gaussian-process model of a hybrid's correction to the bands, 5 runs: 2 s each on 4 vCPUs (AMD EPYC), summing to 10 s.", "HSE06+SOC single point with band energies, 4 runs (8 atoms, 16 k-points, light settings): from 3.0 min to 5.1 min (both of those: bands at 13 k-points) on 16 vCPUs (Intel Xeon), summing to 16 min.", "BoltzTraP2, band interpolation and Boltzmann transport (8 atoms, 8 bands, 166 irreducible k-points): 11 s on 4 vCPUs (AMD EPYC).", "BoltzTraP2, band interpolation and search for valleys (8 atoms, 8 bands, 166 irreducible k-points): 12 s on 4 vCPUs (AMD EPYC).", "Together these used 5.5 vCPU-hours."]}}